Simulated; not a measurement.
{"material": "amorphous B₀.₆Ba₀.₄O₁.₃ on GaN", "family": "amorphous insulators on GaN and silicon carbide", "design": {"channel": "GaN", "host": "B", "guest": "Ba", "share": 0.4, "nitrogen": 0}, "what": "band alignment of amorphous B₀.₆Ba₀.₄O₁.₃ on GaN(0001)", "method": "The line-up is the mean of 10 stacks in r²SCAN, and the insulator's edges are the median of 6 vibrating cells in dielectric-dependent PBE0. All were quenched with the learned potential PET-MAD. The channel's edges are HSE06's, with spin–orbit coupling. The code is our DFT code, but for the channel's lattice and spin–orbit shift and the permittivity, which are VASP's. The interfaces are abrupt, with no interlayer. A stack has a gap if r²SCAN gives it over 0.3 eV at its one k-point. The others are averaged in, and the barriers are unsound if they are the majority. The optical permittivity is from r²SCAN in VASP.", "check_against_measurements": {"summary": "Barriers for holes were compared with 18 photoemission values from three groups, mostly of simple oxides on GaN. A change of insulator within one group's values was 0.63 eV off, against 1.03 eV for predicting no change, but among the metal oxides alone it was hardly better than predicting no change. Barriers for electrons failed the same check (1.6 eV off, no better than no change), and oxynitrides, the interface's own dipole and the other properties are unchecked.", "properties": {"barrier for holes": {"bar": "missed, with an error in a change of 0.63 eV, where 0.5 was allowed and predicting no change gives 1.03", "least_change_taken_as_resolved": "0.65 eV"}}, "failed": {"barrier for electrons": "an error in a change of 1.63 eV, against a bar of 0.50 and 1.60 for predicting no change"}}, "known_limit": "Against 12 measured cases on GaN and SiC, ten of this method's conduction edges were within about 0.8 eV, as often high as low. MgO's was about 3 eV too low, and that of an oxide of Al and Ti 1.5 eV too high. So a change in the barrier for electrons between insulators was no better than predicting none.", "caveats": ["By our own rule, a cell is partly crystallised if its cations' strongest Bragg peak is over half a perfect crystal's. Glassy ones have 0.15 to 0.4 of it, and some lie between.", "The hybrid's gaps of these glasses can miss those of real films by about 2 eV either way. Silica's is 9.9 eV against a measured 8.9 (Afanas'ev and Stesmans, 2000), and MgO's barriers on GaN are 2.3 eV for holes and 0.1 for electrons, against a measured 1.2 and 2.8 (Supardan and colleagues, 2019)."], "percent_of_stacks_with_a_gap": 90.0, "channel_gap_ev": 3.154, "values": {"electron_barrier_ev": 2.476, "hole_barrier_ev": 1.305, "insulator_gap_ev": 6.935, "density_g_cm3": 3.44, "optical_permittivity": 2.477}, "standard_errors_of_sampling": {"electron_barrier_ev": 0.206, "hole_barrier_ev": 0.241, "insulator_gap_ev": 0.156, "density_g_cm3": 0.087, "optical_permittivity": 0.047}, "partly_crystallised_but_counted_with_the_rest": {"stacks": "0 of 10", "cells_of_the_glass": "0 of 6"}, "definitions": "The barrier for holes is the channel's valence edge less the insulator's, and that for electrons is the insulator's conduction edge less the channel's. By our own rule, the glass's valence edge passes over one filled level for every 20 anions, which in oxides usually puts it 0.2 to 0.7 eV under the highest, and with nitrogen can put it further. Its conduction edge passes over up to as many empty levels that are spread over fewer than ten atoms.", "run_times": ["r²SCAN and HSE06 on the channel's crystal in our DFT code (4 atoms): 11 s on 16 vCPUs (Intel Xeon).", "melt, quench and vibrations of the glass with PET-MAD, 6 runs (115 atoms): 2,493 to 4,988 s each on 4 vCPUs (AMD EPYC).", "r²SCAN relaxation of the glass in our DFT code, 6 runs (115 atoms): 607 to 1,363 s each on 16 vCPUs (Intel Xeon).", "levels of the glass in our DFT code, once with HSE06 and twice with dielectric-dependent PBE0, 6 runs (115 atoms): 420 to 1,497 s each on 16 vCPUs (Intel Xeon).", "melt and quench of the insulator on the channel with PET-MAD, 10 runs (292 atoms): 1,234 to 1,642 s each on 16 vCPUs (AMD EPYC).", "r²SCAN relaxation of the stack in our DFT code, 10 runs (382 atoms): 577 to 1,642 s each on 16 vCPUs (Intel Xeon)."]}